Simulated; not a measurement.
{"formula": "Sr10CoFe4Mo5O30", "space_group": "P1", "property": "Bader charges", "method": {"name": "r²SCAN+U (U = 2.3 eV on Co, 2.5 eV on Fe and 2.7 eV on Mo), with Bader's analysis of the density", "program": "our DFT code", "known_error": "In our tests on over 100 crystals, our DFT code's and VASP's mean charges of an element differed by 0.01 e in the median, and by about 0.3 e at most, in perchlorates, where our DFT code's match a calculation with all the electrons."}, "notes": ["Sites are numbered by element in the order of the structure's list, and are given only where an element's atoms differ by 0.05 e or more.", "A Bader charge is not an oxidation state: in a salt it's usually smaller, and in an alloy it also counts how the atoms share the space.", "Our own script averages the atoms' charges, and gives any maximum of the density on a bond between two like atoms of a non-metal or metalloid to those atoms.", "The remaining notes are on the crystal's structure and ground state.", "The crystal's structure is within 0.1 Å of space group P-1.", "In our tests on oxides, the gap in r²SCAN with a U missed measured ones by 0.5 eV on average, and was about as often too wide as too narrow.", "r²SCAN+U can choose the wrong magnetic order, or give one to a crystal that really has none.", "With a U, an order of the d orbitals can distort a crystal far more than it really does."], "caution": "The crystal's structure or ground state is in some doubt; see the notes after the results.", "structure": {"cell": {"a": 7.979, "b": 9.661, "c": 9.689, "alpha": 80.16, "beta": 66.11, "gamma": 65.98}, "sites": [["Sr", "1a", 0, 0, 0], ["Sr", "1a", 0.0934, 0.6023, 0.2015], ["Sr", "1a", 0.1986, 0.1994, 0.397], ["Sr", "1a", 0.2961, 0.7987, 0.6029], ["Sr", "1a", 0.3965, 0.4008, 0.7959], ["Sr", "1a", 0.4912, 0.0024, 0.0014], ["Sr", "1a", 0.5978, 0.6002, 0.1965], ["Sr", "1a", 0.6947, 0.1991, 0.3998], ["Sr", "1a", 0.7964, 0.7992, 0.599], ["Sr", "1a", 0.8918, 0.4023, 0.7999], ["Co", "1a", 0.4455, 0.7008, 0.8991], ["Fe", "1a", 0.0454, 0.3005, 0.0994], ["Fe", "1a", 0.2462, 0.4996, 0.4993], ["Fe", "1a", 0.6448, 0.901, 0.3004], ["Fe", "1a", 0.8461, 0.0996, 0.6992], ["Mo", "1a", 0.1473, 0.8993, 0.2998], ["Mo", "1a", 0.345, 0.1003, 0.6998], ["Mo", "1a", 0.5452, 0.3016, 0.0983], ["Mo", "1a", 0.7463, 0.4999, 0.4988], ["Mo", "1a", 0.9445, 0.701, 0.9002], ["O", "1a", 0.0127, 0.9705, 0.5026], ["O", "1a", 0.0372, 0.4923, 0.9698], ["O", "1a", 0.0547, 0.1082, 0.2257], ["O", "1a", 0.0854, 0.6268, 0.6925], ["O", "1a", 0.1065, 0.079, 0.7114], ["O", "1a", 0.1794, 0.7193, 0.8895], ["O", "1a", 0.2125, 0.1689, 0.9037], ["O", "1a", 0.2373, 0.6965, 0.3676], ["O", "1a", 0.2554, 0.3035, 0.6315], ["O", "1a", 0.2823, 0.8311, 0.0925], ["O", "1a", 0.312, 0.28, 0.1109], ["O", "1a", 0.3789, 0.9242, 0.2868], ["O", "1a", 0.4081, 0.3707, 0.3081], ["O", "1a", 0.4349, 0.8957, 0.7695], ["O", "1a", 0.4545, 0.5056, 0.0306], ["O", "1a", 0.4778, 0.0327, 0.4959], ["O", "1a", 0.5121, 0.4811, 0.5087], ["O", "1a", 0.5849, 0.1187, 0.6896], ["O", "1a", 0.6079, 0.5732, 0.7035], ["O", "1a", 0.6362, 0.0951, 0.1726], ["O", "1a", 0.6543, 0.7097, 0.4276], ["O", "1a", 0.6786, 0.2302, 0.8961], ["O", "1a", 0.7146, 0.6765, 0.9071], ["O", "1a", 0.7777, 0.321, 0.0905], ["O", "1a", 0.8118, 0.7672, 0.1035], ["O", "1a", 0.8368, 0.2972, 0.5697], ["O", "1a", 0.855, 0.9014, 0.8279], ["O", "1a", 0.8794, 0.4348, 0.2943], ["O", "1a", 0.9124, 0.8827, 0.3075], ["O", "1a", 0.9779, 0.5226, 0.4911]], "relaxed_in": "r²SCAN+U (U = 2.3 eV on Co, 2.5 eV on Fe and 2.7 eV on Mo)", "starting_structure": "a calculated one from the Materials Project"}, "values": {"mean_charges_e": {"Sr": 1.64, "Co": 1.45, "Fe": 1.6, "Mo": 2.85, "O": -1.28}, "charges_of_unlike_sites_e": {"O1": -1.27, "O2": -1.3, "O3": -1.32, "O4": -1.31, "O5": -1.31, "O6": -1.27, "O7": -1.28, "O8": -1.26, "O9": -1.26, "O10": -1.29, "O11": -1.28, "O12": -1.28, "O13": -1.31, "O14": -1.27, "O15": -1.26, "O16": -1.27, "O17": -1.28, "O18": -1.31, "O19": -1.28, "O20": -1.3, "O21": -1.31, "O22": -1.27, "O23": -1.27, "O24": -1.28, "O25": -1.26, "O26": -1.27, "O27": -1.25, "O28": -1.27, "O29": -1.29, "O30": -1.29}, "mean_basin_volumes_Å3": {"Sr": 15.8, "Co": 8.7, "Fe": 8.5, "Mo": 8.3, "O": 12.7}}, "ground_state": {"method": "r²SCAN+U", "program": "our DFT code", "energy_above_hull_meV_per_atom": 11, "magnetic_order": "ferrimagnetic"}, "notes_on_the_results": {"notes": ["The remaining notes are on the crystal's structure and ground state.", "The crystal's relaxation began in space group I4/m with 50 atoms in the primitive cell, and didn't keep that symmetry.", "By learned potentials' estimate, a mixture with Sr₂₀CoFe₉Mo₁₀O₆₀ (from the Materials Project, space group P-1), which is not calculated here, lies about 4 meV per atom below the lowest calculated mixture of competing phases. That is too little for an estimate to count, so the energy above the hull may be too low. The estimate rests on a structure that a learned potential relaxed, and DFT didn't.", "The lowest calculated mixture of competing phases rests on the fitted energy of Co, with which that metal's compounds are usually off by 0.1 eV for each of its atoms, and seldom by over 0.3. Alloys and other metal-rich compounds of Co are left out in r²SCAN+U, and one of them might lower the mixture."]}, "run_times": {"this_property": ["Our DFT code, r²SCAN+U single point with Bader charges (50 atoms, 80 k-points, spin-polarised): 9.8 min on 16 vCPUs (AMD EPYC)."]}}